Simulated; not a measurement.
{"reaction": "[CrO₂(OH)₂] + C₂H₅NO₂ ⇌ [CrO₃(C₂H₅NO₂)] + H₂O", "what": "Exchange of hydroxide, oxide or water for C₂H₅NO₂, to give Cr(VI) with 1 × glycinate, at a net charge of 0", "ligand": {"name": "glycinate", "as_a_neutral_molecule": "C₂H₅NO₂", "SMILES_without_its_movable_protons,_and_with_its_donors_numbered": "[NH2:1]CC([O-:2])=[O:3]"}, "about": "An equilibrium in water at 25 °C and infinite dilution, of the sort that decides what wet etches, cleans and polishes dissolve and keep in solution. A complex here has one central atom, and is given in its lowest form found, with whatever number of bound waters that has. Ions and ligands are crossed to fill series, so many of these species would really precipitate, polymerise or react further, or form too slowly to be seen, and none of that is considered.", "series": ["Exchange of hydroxide, oxide or water for C₂H₅NO₂, to give M(VI) with 1 × glycinate, at a net charge of 0", "Exchange of hydroxide, oxide or water for L, with a charge of 0, to give Cr(VI) with 1 × L, at a net charge of 0", "Exchange of hydroxide, oxide or water for C₂H₅NO₂, to give Cr(VI) with n × glycinate, at a net charge of 0", "Exchange of hydroxide, oxide or water for C₂H₅NO₂, to give Cr(VI) with 1 × glycinate, at a net charge of q"], "method": {"solvent": "There are two models of the water, both inside a continuum. The fuller one gives each solute 12 explicit outer waters, beyond any that are bound to its centre. The other has no outer waters. The continuum has no hydrogen bonds, and hydrates small or highly charged ions too weakly, so without outer waters a reaction that neutralises charge is often too favourable by many powers of ten.", "structures": "The learned potential OrbMol-v2, with a cheap continuum and corrections from DFT, searched the number of bound waters, the donors, the protons' places, the shape and the conformation. The lowest forms were then relaxed in B3LYP-D4 by PySCF, in C-PCM water with SMD's radii, with def2-SVP on H to F, def2-TZVP on heavier atoms (less the main groups' f functions), and diffuse functions on N, chalcogens and halogens. They were ranked by their free energy in ωB97M-V, the main method, less 8 kJ/mol for each bound water, which is our estimate of its gain from outer waters. The lowest was given outer waters, as were any close second and any likely form with one or two more bound waters, which may last only among outer ones. The lowest of those was then taken, by that method and the potential's vibrations, or by DFT's own where those were in doubt. It's used in every method. The model with no outer waters uses the form from which that cluster was begun, which needn't be its own lowest. Except under its clusters, a species is described below as it is with no outer waters.", "outer_waters": "The learned potential searched about 250 arrangements of the outer waters on that form, and B3LYP-D4 relaxed the whole of the likeliest cluster in which the solute keeps its protons and ligands. Its vibrations are from one-sided differences of DFT's forces, less the potential's estimate of their anharmonic error. A solute X has the chemical potential of X(H₂O)₁₂, less that of (H₂O)₁₂ at a twelfth of the liquid's concentration. One minimum so stands for the liquid's many arrangements. Bound waters may come off as it relaxes, which leaves more than 12 outer ones, and those further ones are subtracted at water's own chemical potential. The solute's conformation isn't searched again among the waters, so it may keep an inner hydrogen bond that they would really open. A free ligand, or an ion with only water's ligands, usually has the mean of two or three independent searches. Any CCSD(T) value with outer waters is ωB97M-V's, plus what CCSD(T) changes in the reaction without them, in which each proton is for this counted as H₃O⁺ less H₂O. There is none if a species has another form among the waters.", "free_energies": "All methods share the terms for nuclear motion: a rigid rotor with B3LYP-D4's unscaled harmonic vibrations, from differences of its forces, with Grimme's free-rotor entropy for modes under about 100 cm⁻¹. Small imaginary wavenumbers, which waters' nearly free turns often give, count as real. The terms include the spin's multiplicity and the symmetry number, which for a complex and its clusters is that of its donors on the nearest ideal polyhedron, halved if it's chiral and its ligand isn't. A linear complex has the whole molecule's, if that is larger. Other forms, conformers and orbital degeneracy aren't counted. Solutes are at 1 mol/L, and water is the pure liquid.", "stand_ins": "So it searched again, with a closed-shell element standing in for the centre, for the outer waters of [CrO₂(OH)₂], and for the outer waters of [CrO₃(C₂H₅NO₂)]. DFT relaxed both results with the real element, and the second was taken if it was clearly lower or a new form.", "energies": "Final energies are single points by PySCF, in the def2-TZVPD basis with density fitting, in SMD's continuum of water at 25 °C, with SMD18's radii for Br and I and at least 2 Å for each metal. Elements past Kr have def2's scalar-relativistic core potentials, and there is no other relativity, no spin–orbit coupling and no counterpoise correction. The second continuum is C-PCM, with 1.2 times the van der Waals radii (1.32 Å for H, and at least 2.4 Å for metals) and no surface tensions. The values in a vacuum are on the same structures. There most ions with two or more negative charges don't bind their last electrons, which only the basis holds in. CCSD(T) is a composite estimate of its basis limit in a vacuum, with ωB97M-V's solvation energy added: Hartree–Fock in quadruple zeta, MP2's correlation extrapolated from triple and quadruple zeta (both by PySCF), and Psi4's DLPNO-CCSD(T) less its local MP2 in triple zeta, with its normal cut-offs, but for a tight one on pairs and looser ones on triples. The bases are jun-cc-pV(n+d)Z for H, B to F and Al to Cl, cc-pwCVnZ for the d block, and aug-cc-pwCVnZ less its highest diffuse shell for the heavier p block, with core potentials from Cu on. The d block's outer cores and the heavier p block's d shells are correlated, and other cores are frozen. On 14 small reactions of ours, the local approximation was 0.014 eV (0.6% of their mean size) from canonical CCSD(T) on average, and at most 0.04 eV (3%), and bound every complex a little too weakly. The local approximation can err more for a metal's oxo ions than for other species. On seven such reactions it was within 0.04 eV of canonical CCSD(T) for four, and off by 1.0, 2.2 and 2.3 powers of ten for the rest, the last being for HMnO₄'s pKa with no outer waters, which it puts at −2.0 against the canonical −4.3 (about 50% off).", "water": "With outer waters, a water molecule's chemical potential is the step from (H₂O)₁₂ to (H₂O)₁₃, by the means of about 16 searches of each. Without them, it's that of one molecule in the continuum, at 55.34 mol/L.", "properties": "Charges, spins and Wiberg's bond orders are of ωB97M-V's orbitals in SMD, in intrinsic atomic orbitals that are built on the free atoms' Hartree–Fock orbitals. The frontier levels are that calculation's too, where the lowest empty one is often a diffuse state, and the dipole is about the centre of mass.", "tests": "Of 464 species that were searched again with twice the starts, 13 came out over 14 kJ/mol lower with outer waters, which is 2.5 powers of ten in a constant, and 13 as much higher. The largest fall was 25 kJ/mol. Of 925 searches of outer waters on ions that had several, 1 ended over 25 kJ/mol above their middle one, or the lower of two. Such a stray is left out, but wouldn't be noticed in a complex with a ligand, which nearly always has only one. In 189 reactions with no outer waters, ωB97M-V/def2-QZVPPD was 2.9 kJ/mol from the main method on average (4.2% of their free energies' mean size). In 189 reactions with no outer waters, ωB97M-V by Psi4 was 0.9 kJ/mol from the main method on average (1.3% of their free energies' mean size).", "runs": "The runs below include those on rival forms, whose warnings needn't apply to the forms that are used."}, "doubts": ["Some of these results are doubtful; see the notes after them."], "results": [{"model": "with 12 outer waters", "equation": "[CrO₂(OH)₂] + C₂H₅NO₂ ⇌ [CrO₃(C₂H₅NO₂)] + H₂O", "known_error": "We found too few measured constants of this sort to check it. As a rough guide, this is the check of our binding constants. Against 553 binding constants that were measured, or follow from measured constants, ωB97M-V's values with 12 outer waters were 2.5 powers of ten off on average (50% of their mean size), with a mean error of +1.8.", "scatter": "Independent searches of one solute's outer waters scatter by about 6 kJ/mol, which here is a standard deviation of about 1.4 in the value.", "log₁₀ K of exchange": {"ωB97M-V": 5.1, "PBE0-D3(BJ)": 4.8, "r²SCAN-D4": 3.6}}, {"model": "with no outer waters", "equation": "[CrO₂(OH)₂] + C₂H₅NO₂ ⇌ [CrO₃(C₂H₅NO₂)] + H₂O", "known_error": "We found too few measured constants of this sort to check it. As a rough guide, this is the check of our binding constants. Against 553 binding constants that were measured, or follow from measured constants, ωB97M-V's values with no outer waters were 9.3 powers of ten off on average (185% of their mean size), with a mean error of +9.3.", "log₁₀ K of exchange": {"ωB97M-V": 2.8, "PBE0-D3(BJ)": 3.3, "r²SCAN-D4": 2.9, "LC-ωPBE-D3(BJ)": 3.0}, "in_another_continuum": {"ωB97M-V in C-PCM": 4.4}}], "free_energy's_parts_kJ_per_mol": {"ωB97M-V energy in a vacuum": -67.2, "ωB97M-V SMD solvation": 29.2, "B3LYP-D4 nuclear motion, with spin and symmetry": 22.2, "total with no outer waters": -15.7, "ωB97M-V change to the model with outer waters": -13.5, "total with 12 outer waters": -29.3}, "species": [{"species": "[CrO₂(OH)₂]", "spin": "singlet", "coordination_number": 4, "shape": "tetrahedral", "bonds_to_the_centre": [{"donor": "O", "B3LYP-D4_lengths_Å": [1.563, 1.567], "ωB97M-V_bond_orders": [1.8, 1.78]}, {"donor": "OH", "B3LYP-D4_lengths_Å": [1.745, 1.745], "ωB97M-V_bond_orders": [0.86, 0.86]}], "ωB97M-V_charges_e": {"Cr": 1.5, "OH, on average": -0.29, "O, on average": -0.46}, "most_positive_proton": {"on": "O", "ωB97M-V_charge_e": 0.434, "B3LYP-D4_bond_length_Å": 0.977}, "ωB97M-V_levels_eV": {"highest filled": -11.631, "lowest empty": -1.457}, "ωB97M-V_dipole_D": 4.9, "ωB97M-V_SMD_solvation_energy_kJ_per_mol": -52.8, "CCSD_T1_diagnostic": 0.0364, "B3LYP-D4_zero_point_energy_kJ_per_mol": 88.1, "symmetry_number": 2, "searched": {"relaxations by the learned potential": 264, "constitutions ranked by DFT": 10, "forms that DFT began to relax": 7}, "its_clusters_with_outer_waters": [{"hydrogen_bonds_given_to_the_outer_waters": 2, "hydrogen_bonds_taken_from_them": 3, "ωB97M-V_charge_on_them_e": 0.17, "B3LYP-D4_bonds_to_the_centre_Å": {"O": [1.57, 1.574], "OH": [1.712, 1.745]}, "ωB97M-V_chemical_potential_less_that_with_no_outer_waters_kJ_per_mol": 12.2}, {"hydrogen_bonds_given_to_the_outer_waters": 2, "hydrogen_bonds_taken_from_them": 3, "ωB97M-V_charge_on_them_e": 0.18, "B3LYP-D4_bonds_to_the_centre_Å": {"O": [1.571, 1.579], "OH": [1.722, 1.729]}, "ωB97M-V_chemical_potential_less_that_with_no_outer_waters_kJ_per_mol": 8.1}]}, {"species": "C₂H₅NO₂", "spin": "singlet", "the_ligands'_movable_protons_are_on": {"amine N": 1}, "most_positive_proton": {"on": "N", "ωB97M-V_charge_e": 0.39, "B3LYP-D4_bond_length_Å": 1.029}, "ωB97M-V_most_negative_donor's_charge_e": -0.76, "ωB97M-V_levels_eV": {"highest filled": -9.966, "lowest empty": 1.012}, "ωB97M-V_dipole_D": 15.44, "ωB97M-V_SMD_solvation_energy_kJ_per_mol": -195.6, "CCSD_T1_diagnostic": 0.016, "B3LYP-D4_zero_point_energy_kJ_per_mol": 213.5, "symmetry_number": 1, "searched": {"relaxations by the learned potential": 264, "constitutions ranked by DFT": 4, "forms that DFT began to relax": 11}, "its_clusters_with_outer_waters": [{"hydrogen_bonds_given_to_the_outer_waters": 3, "hydrogen_bonds_taken_from_them": 3, "ωB97M-V_charge_on_them_e": -0.06, "ωB97M-V_chemical_potential_less_that_with_no_outer_waters_kJ_per_mol": -8.4}, {"hydrogen_bonds_given_to_the_outer_waters": 2, "hydrogen_bonds_taken_from_them": 3, "ωB97M-V_charge_on_them_e": -0.11, "ωB97M-V_chemical_potential_less_that_with_no_outer_waters_kJ_per_mol": -5.4}, {"hydrogen_bonds_given_to_the_outer_waters": 3, "hydrogen_bonds_taken_from_them": 5, "ωB97M-V_charge_on_them_e": -0.12, "ωB97M-V_chemical_potential_less_that_with_no_outer_waters_kJ_per_mol": -6.4}]}, {"species": "[CrO₃(C₂H₅NO₂)]", "spin": "singlet", "coordination_number": 4, "shape": "tetrahedral", "bonds_to_the_centre": [{"donor": "carboxyl O of C₂H₅NO₂", "B3LYP-D4_lengths_Å": [1.838], "ωB97M-V_bond_orders": [0.5]}, {"donor": "O", "B3LYP-D4_lengths_Å": [1.593, 1.593, 1.604], "ωB97M-V_bond_orders": [1.63, 1.63, 1.55]}], "ωB97M-V_charges_e": {"Cr": 1.42, "C₂H₅NO₂": 0.39, "O, on average": -0.6}, "the_ligands'_movable_protons_are_on": {"amine N": 1}, "most_positive_proton": {"on": "N", "ωB97M-V_charge_e": 0.398, "B3LYP-D4_bond_length_Å": 1.029}, "ωB97M-V_levels_eV": {"highest filled": -10.847, "lowest empty": -0.821}, "ωB97M-V_dipole_D": 17.42, "ωB97M-V_SMD_solvation_energy_kJ_per_mol": -188.4, "CCSD_T1_diagnostic": 0.0316, "B3LYP-D4_zero_point_energy_kJ_per_mol": 245.2, "symmetry_number": 3, "searched": {"relaxations by the learned potential": 176, "constitutions ranked by DFT": 15, "forms that DFT began to relax": 9}, "B3LYP-D4_harmonic_wavenumbers_cm⁻¹": "40 42 87 134 200 227 284 290 327 378 382 447 533 600 646 890 914 965 990 994 1042 1106 1116 1281 1336 1381 1427 1502 1586 1594 1730 3104 3175 3304 3446 3491", "B3LYP-D4_atoms_Å": "Cr 0.000 0.000 0.000; N -0.414 3.263 1.256; C -1.855 2.907 1.213; C -2.218 1.923 0.111; O -3.381 1.771 -0.208; O -1.225 1.285 -0.477; H -0.241 3.952 2.001; H 0.184 2.438 1.447; H -2.125 2.455 2.179; H -2.441 3.825 1.082; O 0.772 0.548 1.295; O 0.988 -0.180 -1.236; O -0.765 -1.357 0.333; H -0.093 3.681 0.371", "its_clusters_with_outer_waters": [{"hydrogen_bonds_given_to_the_outer_waters": 2, "hydrogen_bonds_taken_from_them": 4, "ωB97M-V_charge_on_them_e": 0.03, "B3LYP-D4_bonds_to_the_centre_Å": {"carboxyl O of C₂H₅NO₂": [1.854], "O": [1.595, 1.595, 1.596]}, "ωB97M-V_chemical_potential_less_that_with_no_outer_waters_kJ_per_mol": -19.1}], "the_first_cluster's_B3LYP-D4_atoms_Å": "Cr 0.000 0.000 0.000; N -0.531 3.605 -2.568; C -1.447 3.651 -1.412; C -1.314 2.455 -0.491; O -1.902 2.426 0.581; O -0.542 1.500 -0.945; H -0.622 4.465 -3.121; H 0.477 3.528 -2.262; H -1.248 4.556 -0.822; H -2.487 3.695 -1.769; O 0.941 0.488 1.192; O 0.803 -0.889 -1.054; O -1.286 -0.760 0.559; H -0.744 2.799 -3.207; O 2.115 3.380 -1.810; H 2.387 2.433 -1.926; H 2.315 3.637 -0.878; O 1.258 2.930 2.655; H 1.050 2.067 2.248; H 0.418 3.449 2.606; O -3.644 -0.141 -0.982; H -3.804 0.809 -0.868; H -2.947 -0.349 -0.330; O 1.652 0.984 -4.895; H 0.697 1.150 -4.726; H 1.991 1.819 -5.297; O 2.672 3.320 -5.976; H 2.027 3.772 -6.540; H 2.829 3.939 -5.218; O -0.986 4.530 2.309; H -0.550 5.159 1.688; H -1.485 3.919 1.733; O 2.531 4.312 0.721; H 2.154 3.766 1.465; H 3.429 4.555 0.991; O -2.171 -0.690 -3.234; H -2.741 -1.172 -3.851; H -2.747 -0.478 -2.458; O -1.032 1.488 -4.318; H -1.552 1.735 -5.097; H -1.486 0.690 -3.932; O 3.171 4.898 -3.795; H 2.681 5.734 -3.799; H 2.799 4.382 -3.034; O 2.776 0.809 -2.416; H 2.383 0.831 -3.328; H 2.217 0.180 -1.924; O 0.511 6.192 0.644; H 1.292 5.590 0.599; H 0.208 6.281 -0.272"}], "notes_on_the_results": {"doubts": ["[CrO₂(OH)₂]: CCSD's T1 diagnostic is large, at 0.036, so CCSD(T) is less sure than usual.", "[CrO₂(OH)₂]: Other clusters with outer waters were dropped as DFT relaxed them (in 6 attempts, a hydroxide or hydronium ion split off), so any that lasted may be untypical.", "[CrO₃(C₂H₅NO₂)]: CCSD's T1 diagnostic is large, at 0.032, so CCSD(T) is less sure than usual."]}, "run_times": ["a search by a learned potential (OrbMol-v2, with a cheap continuum), with single points by B3LYP-D4 in C-PCM water in PySCF, 4 runs (3 to 13 atoms): 18 to 126 s each on 8 vCPUs (AMD EPYC, Intel Xeon).", "relaxation of the likeliest forms by B3LYP-D4 in C-PCM water, in PySCF, 5 runs (3 to 10 atoms): 17 to 198 s each on 4 vCPUs (AMD EPYC).", "a search by a learned potential (OrbMol-v2, with a cheap continuum), with single points and forces by B3LYP-D4 in C-PCM water in PySCF, 2 runs (13 to 17 atoms): 96 to 606 s each on 8 vCPUs (AMD EPYC, Intel Xeon).", "vibrations by B3LYP-D4 in C-PCM water, in PySCF, 3 runs (3 to 10 atoms): 5 to 105 s each on 4 vCPUs (AMD EPYC).", "def2-TZVPD single points in PySCF, in four functionals in SMD water, and in ωB97M-V also in C-PCM and a vacuum, 6 runs (3 to 14 atoms): 11 to 528 s each on 4 vCPUs (AMD EPYC, Intel Xeon).", "a search for forms with more bound waters by a learned potential (OrbMol-v2, with a cheap continuum), with single points by B3LYP-D4 in C-PCM water in PySCF, 2 runs (10 to 17 atoms): 20 to 60 s each on 8 vCPUs (AMD EPYC).", "a search of outer waters by a learned potential (OrbMol-v2, with a cheap continuum), 7 runs (43 to 50 atoms): 416 to 1,175 s each on 32 vCPUs (AMD EPYC, Intel Xeon).", "relaxation with outer waters by B3LYP-D4 in C-PCM water, in PySCF, 11 runs (43 to 50 atoms): 357 to 2,884 s each on 16 vCPUs (AMD EPYC, Intel Xeon).", "a search of outer waters by a learned potential (OrbMol-v2, with a cheap continuum), with a closed-shell stand-in for the centre, 4 runs (43 to 50 atoms): 817 to 1,165 s each on 32 vCPUs (AMD EPYC).", "vibrations with outer waters by B3LYP-D4 in C-PCM water, in PySCF, 7 runs (43 to 50 atoms): 1,447 to 2,010 s each on 32 vCPUs (AMD EPYC, Intel Xeon).", "def2-TZVPD single points in PySCF, in three functionals in SMD water, 6 runs (43 to 50 atoms): 569 to 1,784 s each on 16 vCPUs (AMD EPYC).", "relaxation of the likeliest forms by B3LYP-D4 in C-PCM water, in PySCF (17 atoms): 510 s on 8 vCPUs (Intel Xeon).", "vibrations by B3LYP-D4 in C-PCM water, in PySCF (14 atoms): 243 s on 16 vCPUs (AMD EPYC)."]}